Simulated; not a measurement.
{"formula": "Cu3TaS4", "space_group": "P-43m", "property": "point defect", "of": {"defect": "interstitial Ta"}, "method": {"name": "HSE06 supercell at one k-point, with the atoms held where r²SCAN left them after a search in PBEsol, and corrected for its size", "program": "VASP 6.6.1, with our DFT code for the band gap and the permittivities, and pydefect 0.10.1 for the correction"}, "notes": ["Each charge's spin was chosen at a k-point that splits degenerate levels, and in PBEsol unless another came close there, so a higher one may be the true one. Only its likeliest places were calculated, so a lower one may have been missed. Only the nearest neighbours are listed, so longer bonds may be left out.", "The remaining notes are on the crystal's structure and ground state.", "r²SCAN puts Cu's and Ag's filled d levels too high, so such a compound's gap is typically 0.6 to 1.1 eV too narrow, and can close."], "caution": "Some of these results are doubtful; see the notes after them.", "structure": {"cell": {"a": 5.493}, "sites": [["Cu", "3c", 0, 0.5, 0.5], ["Ta", "1b", 0.5, 0.5, 0.5], ["S", "4e", 0.2576, 0.2576, 0.2576]], "relaxed_in": "r²SCAN", "starting_structure": "a calculated one from the Materials Project"}, "values": {"host_band_gap_eV": 2.92, "stable_charges": [3, 2, 1, 0, -1], "transition_levels": [{"charges": "+3/+2", "above_valence_band_eV": 0.13, "below_conduction_band_eV": 2.79}, {"charges": "+2/+1", "above_valence_band_eV": 0.89, "below_conduction_band_eV": 2.03}, {"charges": "+1/0", "above_valence_band_eV": 2.03, "below_conduction_band_eV": 0.89}, {"charges": "0/-1", "above_valence_band_eV": 2.77, "below_conduction_band_eV": 0.15}]}, "ground_state": {"method": "r²SCAN", "program": "our DFT code", "energy_above_hull_meV_per_atom": 0, "magnetic_order": "none"}, "notes_on_the_results": {"notes": ["Charges from +3 to −3 were calculated, in a supercell of 48 atoms whose images lie 9.5 Å apart. There, at one mean-value k-point, away from Γ, VASP relaxed 23 defect structures with PBEsol, and then, with r²SCAN, the best at each charge that the defect held. A relaxation stops, often at its first step in the second functional, once it is predicted to gain under 4 meV more in the first or 8 meV in the second, and that gain is counted. One that runs out of steps may have up to 50 meV left. The size correction (after Kumagai and Oba) uses a static permittivity of 6.1.", "VASP then ran HSE06 on six of the defect's structures and on the perfect cell, with the atoms held. Those are the states that were stable in r²SCAN or might become so, with any other spin that lay lowest in PBEsol but that neither of the two could hold, and the hybrid hasn't tested any other charge. The valence-band top is the perfect cell's highest level, moved by r²SCAN's step from its k-point to the true top, and the gap of 2.9 eV is HSE06's by our DFT code. These values leave out spin–orbit coupling, which narrows the ground state's gap by 0.05 eV.", "As the Fermi level rises through the gap, the defect's charge goes from +3 to +2, then +1, then 0, then −1. (+3/+2) lies 0.13 eV above the valence-band top and 2.79 eV below the conduction-band bottom. (+2/+1) lies 0.89 eV above the valence-band top and 2.03 eV below the conduction-band bottom. (+1/0) lies 2.03 eV above the valence-band top and 0.89 eV below the conduction-band bottom. (0/−1) lies 2.77 eV above the valence-band top and 0.15 eV below the conduction-band bottom.", "Counting from the valence-band top, the study from r²SCAN's energies, in the same gap, has (+3/+2) at 0.23 eV; (+2/+1) at 0.89 eV; (+1/0) at 2.06 eV; (0/−1) at 2.69 eV.", "At a charge of +3, it has 6 S at 2.57 to 2.65 Å, 3 Cu at 2.69 Å and 1 Ta at 2.69 Å. At a charge of +2, with one unpaired electron and 74% of the atoms' spin on one Ta, it has 5 S at 2.46 to 2.65 Å, 3 Cu at 2.68 to 2.85 Å and 1 Ta at 2.84 Å. At a charge of +1, it has 5 S at 2.42 to 2.92 Å, 1 Cu at 2.51 Å and 1 Ta at 2.92 Å. At a charge of 0, with one unpaired electron and 62% of the atoms' spin on one Ta, it has 5 S at 2.44 to 2.90 Å, 2 Cu at 2.52 to 2.97 Å and 1 Ta at 2.96 Å. At a charge of −1, with two unpaired electrons and 48% of the atoms' spin on one Ta, it has 5 S at 2.44 to 2.60 Å, 3 Cu at 2.61 to 2.94 Å and 1 Ta at 2.94 Å.", "Where Ta has a partly filled d or f shell, its levels are less sure, since its structures and spins come from semilocal functionals, and a hybrid too can misplace such a shell. That near the valence-band top, and at so high a charge, (+3/+2) may not lie in the gap at all, given the error of the correction for the cell's size.", "In r²SCAN another spin lay about as low at a charge of −1. The hybrid may not have been run with that spin, so such a charge may be more stable than it seems here.", "HSE06 often makes so wide a gap too narrow, by a few tenths of an eV or, in the widest, by over 2 eV, so levels may lie further from one edge or both than is given, and one just inside the true gap may be missed."], "on_the_method": {"known_error": "This sort of defect wasn't checked systematically, but donors' levels deeper than 0.1 eV were 0.3 eV from measured ones on average, and anion vacancies' 0.5 eV."}}, "run_times": {"this_property": ["Our DFT code, r²SCAN single point (8 atoms, 54 k-points): 5 s on 4 vCPUs (AMD EPYC 9R45).", "Our DFT code, HSE06 single point with band energies (8 atoms, 54 k-points, bands at 4 k-points): 18 s on 16 vCPUs (AMD EPYC).", "Our DFT code, r²SCAN single point with band energies (8 atoms, 108 k-points, bands at 4 k-points): 3 s on 4 vCPUs (AMD EPYC).", "Our DFT code, r²SCAN DFPT Γ-point phonons, permittivity and Born charges with their ground state (8 atoms, 5×5×5 k-mesh, further k-points of its own for the field's response): 19 s on 16 vCPUs (AMD EPYC).", "pydefect, finite-size charge corrections, 34 runs: 1 to 3 s each on 4 vCPUs, summing to 68 s.", "Its runs, timed or not, include those on the perfect crystal, and the semilocal search for the defect's structures."]}}